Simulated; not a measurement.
{"formula": "RbBa2PaO5", "space_group": "Immm", "property": "relaxed structure and formation energy", "method": {"name": "r²SCAN", "program": "dft", "known_error": "On compounds of Pa to Cm in our tests, with or without rVV10, it missed over 50 measured formation enthalpies by 0.07 to 0.08 eV per atom and 147 volumes by 2.2% on average. Its competing phases and elements may have used any of our builds. Put on one zero, their energies agreed within 0.13 meV per atom in nine of ten, but about one magnetic run in fifty ended in another state."}, "notes": ["A learned potential took the relaxation's first steps, and DFT finished it. No distortion of lower symmetry was looked for, except any that an order of spins or orbitals brings, so the crystal may be unstable against one.", "The values with spin–orbit coupling rest on a further run, with no atom moved. All the others leave it out. With Pa to Cm we haven't tested the coupling's effect on the formation energy against measurement, and it can differ much between functionals and between programs.", "The hull is built from a list of measured and predicted phases of these elements, in the same method. Most of those were relaxed by a learned potential and then loosely by DFT, which in a few left the potential's cell as it was.", "In our tests the cohesive energies of Th to Cm missed by up to 1 eV per atom.", "A label such as O1 counts that element's sites, in the structure's order.", "The formation energy is relative to bcc Rb, bcc Ba, tetragonal Pa and O₂ molecules.", "Our list of phases has no other structure of this formula, so none was compared.", "Few compounds of Pa have been made, so a missing competing phase is likelier than usual.", "Protactinium has no stable isotope, so this crystal is radioactive.", "Where empty 5f levels set the gap, that in r²SCAN can be far narrower than a hybrid functional's, and we haven't tested it against measurement.", "With spin–orbit coupling a gap in r²SCAN is usually too narrow, so it needn't be nearer the real one than the gap without."], "values": {"formation_energy_eV_per_atom": -3.138, "energy_above_hull_meV_per_atom": 11, "cohesive_energy_eV_per_atom": 5.96, "band_gap_eV": 3.32, "gap_is_direct": false, "least_direct_gap_eV": 3.47, "density_g_per_cm3": 6.1, "volume_Å3_per_atom": 20.28, "magnetic_order": "none", "formation_energy_with_spin_orbit_eV_per_atom": -3.151, "band_gap_with_spin_orbit_eV": 3.04, "least_direct_gap_with_spin_orbit_eV": 3.26, "dimensions_of_bonding": 3, "is_polar": false, "nearest_neighbours_Å": {"Pa–O": 2.17, "Ba–O": 2.58, "Rb–O": 3.31}, "neighbours": {"Rb": "10 O (2 at 3.31 and 8 at 3.33 Å)", "Ba": "7 O (2 at 2.58, 1 at 2.82 and 4 at 2.89 Å)", "Pa": "6 O (4 at 2.17 and 2 at 2.22 Å) [PaO₆ octahedron, angles 83 to 97°]", "O1": "2 Pa at 2.22 Å (180° apart), 2 Ba at 2.82 Å and 2 Rb at 3.31 Å", "O2": "1 Pa at 2.17 Å, 3 Ba (1 at 2.58 and 2 at 2.89 Å) and 2 Rb at 3.33 Å"}, "shortest_distances_of_other_pairs_Å": {"Ba–Pa": 3.58, "Rb–Pa": 3.98}, "lowest_mixture_of_other_formulas": [{"formula": "Ba4Pa2O9", "space_group": "P2_1/c", "share_of_atoms": 0.556, "formation_energy_eV_per_atom": -3.489, "structure_is_by_analogy": true}, {"formula": "Rb3Ba2PaO6", "space_group": "C2/m", "share_of_atoms": 0.444, "formation_energy_eV_per_atom": -2.725, "structure_is_from": "Alexandria"}], "energy_above_that_mixture_meV_per_atom": 11}, "structure": {"cell": {"a": 4.432, "b": 6.614, "c": 12.456}, "sites": [["Rb", "2a", 0, 0, 0], ["Ba", "4j", 0.5, 0, 0.2739], ["Pa", "2c", 0.5, 0.5, 0], ["O", "2d", 0.5, 0, 0.5], ["O", "8l", 0, 0.2173, 0.3689]], "relaxed_in": "r²SCAN", "before_relaxation": {"source": "a calculated one from the Alexandria database", "space_group": "Immm", "cell": {"a": 4.471, "b": 6.692, "c": 12.551}, "sites": [["Rb", "2a", 0, 0, 0], ["Ba", "4j", 0.5, 0, 0.2745], ["Pa", "2c", 0.5, 0.5, 0], ["O", "2d", 0.5, 0, 0.5], ["O", "8l", 0, 0.2157, 0.3694]]}}, "notes_on_the_results": {"notes": ["Through its 7 O, Ba shares faces with 2 Pa, edges with 6 Ba, and corners with 1 Ba and 2 Pa. Through its 6 O, Pa shares faces with 4 Ba, and corners with 4 Ba and 2 Pa (Pa–O–Pa 180°). That count leaves out Rb.", "No moments survive from a start with parallel spins.", "The band gap is indirect, from the zone-boundary point k = (0, 0, 1) to a point near k = (0.3, 0.01, 1). The least direct gap lies at a point near k = (0.23, 0, 1). Here k is in the reciprocal axes of the conventional cell."]}, "run_times": {"relaxation_and_ground_state": ["The learned potential PET-MAD, first guess at the structure, which DFT may not use (9 atoms): 12 s on 4 vCPUs (AMD EPYC).", "r²SCAN single point, 3 runs (9 atoms): from 7 s (45 k-points) to 14 s (192 k-points) on 4 vCPUs (AMD EPYC), summing to 32 s.", "r²SCAN relaxation (9 atoms, 48 k-points, 5 steps): 12 s on 4 vCPUs (AMD EPYC).", "r²SCAN single point with band energies, 3 runs (9 atoms, 48 k-points): from 9 s (bands at 15 k-points) to 14 s (bands at 80 k-points) on 4 vCPUs (AMD EPYC), summing to 35 s.", "r²SCAN+SOC single point with band energies (9 atoms, 45 k-points, bands at 12 k-points): 15 s on 4 vCPUs (AMD EPYC).", "r²SCAN+SOC single point with band energies (9 atoms, 45 k-points, with a search for the band edges over many further k-points): 9 s on 16 vCPUs (AMD EPYC).", "Together these used 9.5 vCPU-minutes."]}}